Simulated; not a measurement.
{"material": "amorphous SiO₂/largely crystalline HfO₂ with an oxide layer of 75% Tl and 25% Sc", "family": "dipole layers between amorphous silica and largely crystalline hafnia", "design": {"dopant": "Sc", "codopant": "Tl", "share": 75}, "added_cations_1e14_per_cm2": {"Sc": 1.81, "Tl": 5.44}, "method": "Learned potentials made this structure. NEP89 quenched the two films, and PET-MAD relaxed them, and then, with every mass set to 25 u, melted the middle of the stack at 5000 K, held it at 3200 K for 4.5 ps, cooled it to 1400 K in 9 ps and then to 100 K, and relaxed it. r²SCAN at 500 eV (PAW, Γ point, dipole correction) then relaxed it for up to 12 steps, towards 0.12 eV/Å. Atoms tagged 0 stayed where the potentials put them, and those tagged 2 moved as one body. The undoped stacks' and crystalline oxides' values were calculated beforehand in the DFT code, with the same PAW files. A threshold shift is the vacuum step of a blank, which is the same stack with a layer of HfO₂, less this stack's.", "check_against_measurements": "This method missed its check: for six elements, differences between mean shifts were 0.32 V off, where 0.25 was allowed and predicting no change gives 0.44. That supports a large change's direction, and not its size. The other quantities are unchecked. Measured with Sc alone, in other stacks: −0.05 V for a whole film of its oxide, with fixed charge taken out (Adachi et al., ECS Transactions 11(4), 157, 2007). No measured shift was compared for Tl.", "limits": "There is no silicon channel, gate metal or fixed charge, and the layer was put at the interface by hand. The potentials have no explicit long-range electrostatics. PET-MAD's energies favour large dipoles more than r²SCAN's do, so it probably exaggerates differences between layers. The slab's free faces can set its gap. The melt's height is fixed by an assumed volume for each oxide, which the added thickness mostly repeats.", "note": "This is one small glass. Its step scatters from glass to glass by 0.6 to 1.2 V, depending on the layer, so only the mean of many is a prediction. A state's shares are as the DFT code divides it among the atoms, and another division would give other shares.", "zero_of_the_shifts": "The blank only adds HfO₂ to HfO₂, which should shift nothing, yet its vacuum step lies 0.26 ± 0.05 V from that of the stack with no layer, for an unknown cause. So the zero of these shifts is unsure by about that much, and those from the blank were mostly more negative than the measured ones.", "threshold_shift_of_all_cells_V": {"mean": -1.043, "standard_error": 0.072, "cells": 125, "mean_from_the_stack_with_no_layer": -0.776}, "r2SCAN": {"vacuum_step_hafnia_less_silica_eV": -1.0, "slab_gap_eV": 3.752, "highest_filled_state_shares": {"O": 0.59, "Si": 0.01, "Hf": 0.03, "Tl": 0.36, "Sc": 0.01}, "lowest_empty_state_shares": {"O": 0.39, "Si": 0.01, "Hf": 0.15, "Tl": 0.42, "Sc": 0.02}, "threshold_shift_V": -0.016, "largest_force_left_eV_per_angstrom": 0.115, "dopants": {"Sc": {"effective_coordination_number": 3.83, "oxygen_bond_angstrom": 1.989, "share_of_its_oxygens_on_Si": 0.25, "share_of_its_oxygens_on_Hf": 0.88}, "Tl": {"effective_coordination_number": 4.56, "oxygen_bond_angstrom": 2.756, "share_of_its_oxygens_on_Si": 0.44, "share_of_its_oxygens_on_Hf": 0.63}}, "Si_O_Si_bridges": 43, "oxygens_on_one_Si": 10, "O_O_bonds": 0}, "structure_from_the_learned_potentials": {"cell_angstrom": [10.5, 10.5, 29.0], "elements": "O Si O O O Si Si Si Si O O Si O O O O Si O O O O O O Si O Si O O O O O Si O O O O Si O O Si O O Si O Si Si O O O Si Si Si Si O Si Si O Si O O O Si Si O O O O O O O O O O Hf O O O Hf Hf Hf O O O Hf O O O O Hf Hf Hf Hf O Hf Hf O O O O O Hf Hf O O O Hf Hf Hf O O O O O O O Hf O O O O O O O Hf O O Hf Hf Hf O O Hf O O O O Hf O O O O O O Hf Tl Tl Sc O Tl O O Tl Sc O O Tl Tl O", "tags": "10011101111111000001100011010111011110101011100001010001110100000111000122221112212121111111212211222121222122221112111221121212211122112211221211111111111111", "positions_angstrom": [[3.362, 0.247, 9.597], [4.524, 10.298, 5.878], [1.972, 4.996, 6.424], [1.624, 5.088, 10.572], [3.966, 4.006, 11.165], [3.597, 3.075, 12.501], [3.104, 3.962, 6.994], [9.898, 8.317, 12.285], [6.204, 7.675, 10.255], [1.423, 8.645, 10.067], [3.404, 9.471, 11.995], [1.88, 9.41, 11.473], [4.64, 2.42, 13.615], [7.304, 4.274, 10.799], [4.598, 0.019, 7.516], [3.506, 0.895, 5.215], [0.924, 6.164, 6.889], [7.426, 4.479, 6.271], [9.435, 8.549, 8.588], [4.275, 7.128, 13.867], [7.482, 8.454, 10.787], [1.912, 10.171, 6.82], [0.801, 6.593, 8.458], [9.848, 1.529, 6.222], [0.913, 8.792, 12.619], [8.363, 6.387, 14.047], [3.828, 8.836, 5.654], [9.026, 9.71, 12.219], [4.62, 3.964, 6.327], [3.6, 1.57, 11.744], [5.417, 7.07, 11.535], [0.173, 7.758, 9.461], [3.237, 8.404, 8.173], [7.234, 2.849, 13.085], [6.918, 7.155, 13.838], [2.24, 3.511, 13.164], [2.566, 1.26, 10.513], [7.57, 10.186, 7.471], [8.445, 5.211, 12.914], [2.565, 8.672, 6.698], [1.334, 0.459, 11.166], [9.697, 3.078, 6.629], [7.216, 4.261, 12.397], [5.826, 4.979, 13.005], [5.588, 6.609, 13.074], [2.15, 1.126, 6.098], [9.974, 0.565, 7.536], [9.91, 5.659, 6.505], [6.497, 2.114, 6.858], [2.791, 4.2, 9.986], [7.138, 0.727, 6.288], [7.79, 9.989, 11.168], [8.919, 4.444, 6.977], [8.658, 4.427, 8.596], [4.135, 9.626, 8.801], [7.252, 4.908, 9.33], [5.307, 8.809, 9.537], [3.855, 8.201, 15.068], [6.092, 4.233, 8.473], [6.45, 0.104, 11.849], [2.488, 2.455, 6.994], [8.942, 10.105, 8.354], [6.124, 3.7, 6.93], [1.508, 7.546, 6.215], [8.492, 1.073, 5.443], [6.838, 6.478, 9.36], [8.476, 0.192, 9.842], [9.94, 7.384, 10.91], [3.309, 4.565, 8.46], [6.03, 0.002, 5.342], [0.724, 1.404, 5.365], [2.154, 2.645, 9.838], [3.649, 2.762, 21.967], [5.399, 3.879, 22.248], [0.152, 5.289, 21.766], [5.393, 5.25, 23.717], [1.922, 6.584, 19.714], [3.609, 10.337, 19.583], [7.348, 5.316, 19.626], [7.152, 1.296, 23.358], [7.15, 0.039, 21.776], [6.038, 0.31, 14.671], [1.898, 10.5, 23.73], [0.038, 2.572, 19.559], [7.147, 8.013, 21.959], [4.242, 1.102, 18.2], [3.787, 6.411, 18.04], [3.742, 9.786, 14.667], [6.189, 3.105, 14.917], [2.098, 7.695, 17.861], [0.224, 5.544, 19.369], [4.818, 0.27, 13.047], [3.638, 5.29, 21.767], [5.417, 2.863, 18.311], [8.903, 3.878, 22.251], [8.896, 5.253, 23.718], [8.588, 5.815, 15.522], [5.622, 4.764, 15.818], [8.905, 0.0, 23.728], [5.4, 0.001, 23.731], [5.397, 9.131, 22.258], [3.442, 5.134, 19.586], [3.646, 0.038, 21.774], [0.657, 6.289, 17.539], [0.152, 2.763, 21.969], [3.643, 6.541, 23.352], [1.9, 3.88, 22.255], [0.137, 9.999, 19.569], [0.151, 0.04, 21.77], [0.146, 8.014, 21.962], [5.403, 2.443, 23.778], [1.892, 7.693, 23.782], [9.086, 3.959, 20.19], [5.547, 2.016, 16.446], [1.459, 1.125, 19.299], [3.651, 1.294, 23.358], [7.231, 4.02, 18.072], [9.001, 6.449, 19.376], [3.475, 9.331, 17.814], [1.902, 2.443, 23.785], [5.397, 7.69, 23.78], [5.194, 8.254, 16.042], [10.401, 3.749, 17.972], [7.144, 6.543, 23.347], [6.345, 1.76, 19.647], [7.142, 5.289, 21.762], [5.181, 10.414, 16.588], [8.898, 9.131, 22.254], [0.152, 1.292, 23.358], [8.828, 9.247, 20.135], [6.777, 10.132, 17.655], [7.21, 0.033, 19.59], [7.154, 2.764, 21.964], [8.893, 7.693, 23.779], [3.62, 3.748, 18.195], [1.665, 3.985, 20.104], [1.895, 9.131, 22.255], [3.645, 8.014, 21.968], [5.377, 4.375, 20.047], [9.255, 1.078, 19.228], [1.896, 5.251, 23.729], [8.901, 2.444, 23.785], [1.965, 9.202, 20.144], [0.146, 6.545, 23.352], [2.241, 4.496, 16.087], [10.383, 3.391, 11.301], [5.459, 6.43, 16.947], [8.081, 2.849, 15.61], [1.735, 5.902, 12.878], [5.395, 9.541, 20.106], [9.475, 7.471, 13.591], [8.525, 0.431, 14.936], [8.743, 4.192, 16.752], [2.578, 7.6, 15.831], [6.54, 6.682, 18.497], [8.73, 7.963, 17.26], [1.756, 0.747, 16.679], [0.572, 9.152, 17.841]]}, "structure_after_r2SCAN": {"cell_angstrom": [10.5, 10.5, 29.0], "elements": "O Si O O O Si Si Si Si O O Si O O O O Si O O O O O O Si O Si O O O O O Si O O O O Si O O Si O O Si O Si Si O O O Si Si Si Si O Si Si O Si O O O Si Si O O O O O O O O O O Hf O O O Hf Hf Hf O O O Hf O O O O Hf Hf Hf Hf O Hf Hf O O O O O Hf Hf O O O Hf Hf Hf O O O O O O O Hf O O O O O O O Hf O O Hf Hf Hf O O Hf O O O O Hf O O O O O O Hf Tl Tl Sc O Tl O O Tl Sc O O Tl Tl O", "tags": "10011101111111000001100011010111011110101011100001010001110100000111000122221112212121111111212211222121222122221112111221121212211122112211221211111111111111", "positions_angstrom": [[3.349, 0.262, 9.562], [4.524, 10.298, 5.878], [1.972, 4.996, 6.424], [1.667, 5.116, 10.591], [4.008, 3.984, 11.14], [3.644, 3.058, 12.478], [3.104, 3.962, 6.994], [9.913, 8.324, 12.265], [6.232, 7.679, 10.185], [1.41, 8.663, 10.04], [3.416, 9.457, 11.926], [1.886, 9.414, 11.442], [4.698, 2.398, 13.578], [7.319, 4.345, 10.766], [4.598, 0.019, 7.516], [3.506, 0.895, 5.215], [0.924, 6.164, 6.889], [7.426, 4.479, 6.271], [9.435, 8.549, 8.588], [4.295, 7.107, 13.764], [7.506, 8.446, 10.745], [1.912, 10.171, 6.82], [0.801, 6.593, 8.458], [9.848, 1.529, 6.222], [0.927, 8.803, 12.598], [8.363, 6.41, 13.993], [3.828, 8.836, 5.654], [9.025, 9.703, 12.203], [4.62, 3.964, 6.327], [3.608, 1.559, 11.724], [5.437, 7.028, 11.434], [0.17, 7.759, 9.453], [3.237, 8.404, 8.173], [7.28, 2.833, 12.985], [6.935, 7.184, 13.718], [2.284, 3.492, 13.138], [2.566, 1.263, 10.501], [7.57, 10.186, 7.471], [8.472, 5.207, 12.897], [2.565, 8.672, 6.698], [1.336, 0.463, 11.154], [9.697, 3.078, 6.629], [7.249, 4.267, 12.35], [5.859, 4.973, 12.956], [5.612, 6.597, 12.977], [2.15, 1.126, 6.098], [9.974, 0.565, 7.536], [9.91, 5.659, 6.505], [6.497, 2.114, 6.858], [2.81, 4.208, 9.993], [7.138, 0.727, 6.288], [7.802, 9.981, 11.136], [8.919, 4.444, 6.977], [8.658, 4.427, 8.596], [4.135, 9.626, 8.801], [7.258, 4.937, 9.293], [5.334, 8.829, 9.504], [3.907, 8.174, 14.984], [6.092, 4.233, 8.473], [6.456, 0.103, 11.772], [2.488, 2.455, 6.994], [8.942, 10.105, 8.354], [6.124, 3.7, 6.93], [1.508, 7.546, 6.215], [8.492, 1.073, 5.443], [6.865, 6.511, 9.255], [8.499, 0.2, 9.832], [9.95, 7.382, 10.904], [3.309, 4.565, 8.46], [6.03, 0.002, 5.342], [0.724, 1.404, 5.365], [2.155, 2.658, 9.846], [3.772, 2.73, 21.82], [5.522, 3.847, 22.101], [0.276, 5.257, 21.619], [5.516, 5.218, 23.57], [2.039, 6.537, 19.578], [3.696, 10.332, 19.441], [7.458, 5.308, 19.502], [7.275, 1.264, 23.21], [7.273, 0.007, 21.629], [6.103, 0.238, 14.566], [2.021, 10.468, 23.582], [0.175, 2.527, 19.41], [7.27, 7.981, 21.812], [4.37, 1.081, 18.071], [3.882, 6.347, 17.868], [3.78, 9.758, 14.583], [6.3, 3.075, 14.843], [2.202, 7.651, 17.758], [0.34, 5.492, 19.239], [4.851, 0.259, 12.999], [3.761, 5.258, 21.619], [5.566, 2.84, 18.185], [9.026, 3.846, 22.104], [9.019, 5.221, 23.571], [8.529, 5.86, 15.483], [5.667, 4.69, 15.754], [9.028, -0.032, 23.581], [5.523, -0.031, 23.584], [5.52, 9.099, 22.111], [3.567, 5.086, 19.441], [3.769, 0.006, 21.627], [0.75, 6.258, 17.412], [0.275, 2.731, 21.822], [3.766, 6.509, 23.205], [2.023, 3.848, 22.108], [0.262, 9.969, 19.429], [0.274, 0.008, 21.623], [0.269, 7.982, 21.814], [5.526, 2.411, 23.63], [2.015, 7.661, 23.634], [9.221, 3.922, 20.04], [5.761, 1.945, 16.357], [1.605, 1.082, 19.181], [3.774, 1.262, 23.21], [7.349, 4.048, 17.924], [9.114, 6.4, 19.202], [3.58, 9.307, 17.687], [2.025, 2.411, 23.638], [5.52, 7.658, 23.632], [5.258, 8.202, 15.926], [10.544, 3.706, 17.827], [7.268, 6.511, 23.2], [6.54, 1.734, 19.467], [7.265, 5.257, 21.615], [5.282, 10.366, 16.509], [9.021, 9.099, 22.107], [0.275, 1.26, 23.211], [8.955, 9.209, 19.985], [6.899, 10.046, 17.516], [7.322, -0.028, 19.451], [7.277, 2.732, 21.817], [9.016, 7.661, 23.631], [3.744, 3.693, 18.078], [1.796, 3.947, 19.962], [2.018, 9.099, 22.108], [3.768, 7.982, 21.82], [5.499, 4.312, 19.913], [9.398, 1.041, 19.066], [2.019, 5.219, 23.581], [9.024, 2.412, 23.637], [2.082, 9.149, 19.995], [0.268, 6.513, 23.204], [2.388, 4.456, 16.014], [10.449, 3.384, 11.395], [5.6, 6.397, 16.845], [8.222, 2.869, 15.487], [1.756, 5.948, 12.913], [5.502, 9.538, 19.97], [9.502, 7.477, 13.574], [8.583, 0.395, 14.876], [8.882, 4.199, 16.641], [2.622, 7.583, 15.724], [6.576, 6.682, 18.463], [8.864, 7.958, 17.149], [1.802, 0.605, 16.448], [0.688, 9.123, 17.7]]}, "run_times": ["melt and quench of 2 cells with the learned potential PET-MAD, 64 runs (158 atoms): 2,250 to 5,019 s each on 4 vCPUs (AMD EPYC, Intel Xeon).", "r²SCAN relaxation, 125 runs (158 atoms): 89 to 966 s each on 16 vCPUs (AMD EPYC, Intel Xeon).", "HSE06 single point, 4 runs (158 atoms): 521 to 695 s each on 16 vCPUs (AMD EPYC, Intel Xeon)."]}